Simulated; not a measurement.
{"formula": "Na2LaYO4", "space_group": "P2/m", "property": "effective masses", "method": {"name": "r²SCAN without spin–orbit coupling or phonons, as the bare bands' conductivity masses, averaged over each edge's carriers at 300 K", "program": "The DFT code and BoltzTraP2 26.3.1", "known_error": "In our tests against HSE06 with spin–orbit coupling, r²SCAN's mean masses were 8% off for the electrons of 12 semiconductors and 13% off for the holes of nine, which were mostly too light."}, "notes": ["A carrier's mass is the harmonic mean over directions.", "The distance to the next band is the least at one k-point, among the states within 0.1 eV of the edge.", "Coordinates of k are in the reciprocal axes of the conventional cell.", "The remaining notes are on the crystal's structure and ground state.", "The gap in r²SCAN is typically 20 to 30% too narrow, by our tests."], "structure": {"cell": {"a": 5.894, "b": 3.525, "c": 6.142, "beta": 110.53}, "sites": [["Na", "1a", 0, 0, 0], ["Na", "1f", 0, 0.5, 0.5], ["La", "1e", 0.5, 0.5, 0], ["Y", "1g", 0.5, 0, 0.5], ["O", "2m", 0.2828, 0, 0.7447], ["O", "2n", 0.2848, 0.5, 0.2729]], "relaxed_in": "r²SCAN", "starting_structure": "a calculated one from the Alexandria database"}, "values": {"electron_mass_mₑ": 0.73, "electron_masses_by_direction_mₑ": {"along b": 0.59, "at 10° from c": 0.75, "at 10° from the normal to the bc plane": 0.93}, "electron_density_of_states_mass_mₑ": 0.75, "effective_density_of_conduction_states_at_300_K_per_cm3": 1.6e+19, "conduction_bottom_at": "Γ", "distance_to_the_next_conduction_band_eV": 0.18, "hole_mass_mₑ": 1.6, "hole_masses_by_direction_mₑ": {"at 5° from c": 0.87, "along b": 2.0, "at 5° from the normal to the bc plane": 5.5}, "hole_density_of_states_mass_mₑ": 2.2, "effective_density_of_valence_states_at_300_K_per_cm3": 8.1e+19, "valence_top_at": "zone-boundary point k = (0, 0.5, 0.5)", "distance_to_the_next_valence_band_eV": 0.0}, "ground_state": {"method": "r²SCAN", "program": "dft", "energy_above_hull_meV_per_atom": 50, "magnetic_order": "none"}, "run_times": {"this_property": ["r²SCAN single point with band energies (8 atoms, 80 k-points, bands at 126 k-points): 14 s on 4 vCPUs (Intel Xeon).", "r²SCAN single point with band energies, 4 runs (8 atoms, 80 k-points): from 5 s (bands at 320 k-points) to 8 s (bands at 257 k-points) on 16 vCPUs (Intel Xeon), summing to 27 s.", "BoltzTraP2, band interpolation and Boltzmann transport (8 atoms, 5 bands, 640 irreducible k-points): 8 s on 4 vCPUs (AMD EPYC).", "Together these used 8.7 vCPU-minutes."]}}